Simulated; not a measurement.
{"formula": "CsAuI3", "space_group": "I4/mmm", "property": "relaxed structure and ground state", "method": {"name": "vdW-DF-cx", "program": "VASP 6.6.1", "in_general": "The crystal is relaxed with density functional theory in VASP, a plane-wave PAW code, using vdW-DF-cx, a nonlocal van der Waals functional, with spin. DFT starts from a learned potential's guess (PET-MAD or PET-OMat) where that lies near the starting structure, and from the starting structure too where the guess goes far. A few collinear magnetic orders are tried wherever a moment survives, and the relaxation keeps the starting symmetry unless such an order lowers it. All this is at 0 K, for perfectly ordered crystals, without zero-point energy, spin–orbit coupling or a Hubbard U. VASP gives the energies, forces and stresses, and our own optimiser moves the atoms and the cell, with the stress corrected for the finite cutoff.", "caveats": ["Spin–orbit coupling, which is left out, may narrow or close this gap. In our tests on 207 iodides, pooled over methods from PBE and r²SCAN to hybrids and G₀W₀, it took 0.2 eV off the gap in the median, and up to 0.5."]}, "values": {"volume_Å3_per_atom": 39.71, "density_g_per_cm3": 5.94, "formation_energy_eV_per_atom": -0.719, "band_gap_eV": 0.34, "least_direct_gap_eV": 0.38, "magnetic_order": "none"}, "structure": {"cell": {"a": 8.169, "c": 11.901}, "sites": [["Cs", "4d", 0, 0.5, 0.25], ["Au", "2a", 0, 0, 0], ["Au", "2b", 0, 0, 0.5], ["I", "4e", 0, 0, 0.2211], ["I", "8h", 0.2666, 0.2666, 0]], "relaxed_in": "vdW-DF-cx", "starting_structure": "a measured one from the Crystallography Open Database", "before_relaxation": {"space_group": "I4/mmm", "cell": {"a": 8.284, "c": 12.092}, "sites": [["Cs", "4d", 0, 0.5, 0.25], ["Au", "2a", 0, 0, 0], ["Au", "2b", 0, 0, 0.5], ["I", "4e", 0, 0, 0.2139], ["I", "8h", 0.2742, 0.2742, 0]]}}, "measured": ["Measured at 297 K: a = 8.284 Å and c = 12.092 Å (Matsushita et al., Acta Crystallographica C, 1997; COD 2006239). The relaxed volume is 4.3% smaller. In the measured cell, the relaxed fractional coordinates put every atom within 0.09 Å of its measured place."], "notes_on_the_results": {"notes": ["Relaxed CsAuI₃: space group I4/mmm, 10 atoms in the primitive cell, 39.71 Å³ per atom, 5.94 g/cm³", "Neighbours: Cs has 12 I (4 at 4.10 and 8 at 4.15 Å) [CsI₁₂ cuboctahedron]. Au1 has 6 I (2 at 2.63 and 4 at 3.08 Å, the nearest two 180° apart). Au2 has 6 I (4 at 2.70 and 2 at 3.32 Å) [AuI₄ square]. I1 has 2 Au at 2.63 and 3.32 Å (180° apart) and 4 Cs at 4.10 Å. I2 has 2 Au at 2.70 and 3.08 Å (180° apart) and 4 Cs at 4.15 Å.", "Formation energy: −0.719 eV per atom, from bcc Cs (space group Im-3m), fcc Au (space group Fm-3m) and solid I₂ (space group Cmce).", "Magnetism: no moments survive from a start with parallel spins.", "Band gap (vdW-DF-cx): 0.34 eV, indirect, from a point near k = (0.42, 0, 0.02) to a point near k = (0.49, 0, 0.01). At their nearest, the two edges' k-points lie 0.06 Å⁻¹ apart. The least direct gap is 0.38 eV, at a point near k = (0.45, 0, 0.02). Spin–orbit coupling, which is left out, may narrow or close this gap. In our tests on 207 iodides, pooled over methods from PBE and r²SCAN to hybrids and G₀W₀, it took 0.2 eV off the gap in the median, and up to 0.5. Here k is in the reciprocal axes of the conventional cell."]}, "run_times": {"this_calculation": ["VASP, vdW-DF-cx single point, 2 runs (10 atoms): 47 s (16 k-points, spin-polarised, light settings) and 1.9 min (4×4×4 k-mesh) on 16 vCPUs (AMD EPYC).", "The learned potential PET-OMat, finite-difference Hessian to precondition DFT's relaxation, 2 runs (10 atoms): 7 to 8 s each on 4 vCPUs (Intel Xeon).", "VASP, vdW-DF-cx relaxation, 2 runs (10 atoms): 4.2 min (3×3×3 k-mesh, 5 steps) and 5.2 min (75 k-points, 3 steps) on 16 vCPUs.", "VASP, vdW-DF-cx single point with band energies (10 atoms, 75 k-points, bands at 158 k-points): 5.3 min on 16 vCPUs (Intel Xeon).", "Together these used 4.7 vCPU-hours."]}}